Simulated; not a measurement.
{"formula": "LaIr2GaP", "space_group": "P4/nmm", "property": "electric field gradients and quadrupole couplings", "method": {"name": "r²SCAN", "program": "dft", "known_error": "These runs use's own PAW data, which differ from the ground state's."}, "notes": ["The gradients are for atoms at rest. Vzz is the tensor's principal value of largest size. A coupling is the size of eQVzz/h, for the isotope's tabulated quadrupole moment Q (Stone, IAEA, INDC(NDS)-0833, 2021). A site's number counts its element's sites in the structure's order.", "Spin–orbit coupling is left out, which can move the gradients at and beside Ir. In our tests it moved some heavy elements' by next to nothing, and Bi's in Bi₂Se₃ by over half."], "caution": "Some of these results are doubtful; see the notes after them.", "values": {"sites": {"La": {"Vzz_1e21_V_per_m2": 7.59, "asymmetry": 0.0, "isotope": "139La", "quadrupole_coupling_size_MHz": 37.8, "highest_NQR_line_MHz": 8.1}, "Ir1": {"Vzz_1e21_V_per_m2": -6.64, "asymmetry": 0.0, "Vzz_axis": "along c", "isotope": "191Ir", "quadrupole_coupling_size_MHz": 131, "highest_NQR_line_MHz": 65.5}, "Ir2": {"Vzz_1e21_V_per_m2": -9.26, "asymmetry": 0.0, "Vzz_axis": "along c (towards a neighbouring P)", "isotope": "191Ir", "quadrupole_coupling_size_MHz": 183, "highest_NQR_line_MHz": 91.3}, "Ga": {"Vzz_1e21_V_per_m2": -2.79, "asymmetry": 0.0, "isotope": "69Ga", "quadrupole_coupling_size_MHz": 11.5, "highest_NQR_line_MHz": 5.76}, "P": {"Vzz_1e21_V_per_m2": -2.24, "asymmetry": 0.0}}}, "structure": {"origin_choice": 2, "cell": {"a": 4.122, "c": 10.404}, "sites": [["La", "2c", 0.25, 0.25, 0.2507], ["Ir", "2a", 0.75, 0.25, 0], ["Ir", "2c", 0.25, 0.25, 0.6507], ["Ga", "2b", 0.75, 0.25, 0.5], ["P", "2c", 0.25, 0.25, 0.872]], "relaxed_in": "r²SCAN", "starting_structure": "a guess, made by putting other elements into another crystal's structure, and relaxing or resizing it with learned potentials"}, "ground_state": {"method": "r²SCAN", "program": "dft", "energy_above_hull_meV_per_atom": 23, "magnetic_order": "none"}, "notes_on_the_results": {"notes": ["By Löwdin's projections in the DFT code, Ir1's d orbitals hold 8.04 electrons, and dxy + dx²−y² − (dxz + dyz)/2 − dz² is −0.20, with z along the axis of Vzz; Ir2's d orbitals hold 8.11 electrons, and dxy + dx²−y² − (dxz + dyz)/2 − dz² is +0.13, with z along the axis of Vzz. These counts move charge from anions to cations, so they compare only between sites with like neighbours, and to about 0.03 electron. A positive imbalance makes Vzz more positive, but uneven p orbitals, which aren't counted, often outweigh it.", "The gradient at Ir1 and Ir2 is less sure than the known error says.", "At La, Ga and P, a coarser mesh of k-points may change the gradient by up to a quarter, or by 0.04 × 10²¹ V/m² where it is small."]}, "run_times": {"this_property": ["r²SCAN single point with electric field gradients (10 atoms, 2,250 k-points): 1.8 min on 4 vCPUs (Intel Xeon).", "r²SCAN single point with electric field gradients on a coarser k-mesh as a check (10 atoms, 1,014 k-points): 52 s on 4 vCPUs (Intel Xeon).", "r²SCAN single point (10 atoms, 486 k-points): 29 s on 4 vCPUs (AMD EPYC).", "Together these used 13 vCPU-minutes."]}}